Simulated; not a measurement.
{"material": "amorphous Ga₁₆Se₈₄", "nominal_atomic_percent": {"Ga": 16.0, "Se": 84.0}, "how_its_cells_were_made": "A learned potential (a NEP) cooled 6 melts of about 100 atoms (starting temperature 1200 K) at 0.7 K/ps, under 0.3 GPa, and another, PET-MAD, annealed them. VASP, in r²SCAN+rVV10 without spin, then relaxed each glass's atoms and volume at 0 K. The melts were cooled under a load, which was chosen to bring six trial glasses near their measured densities. So fast a quench leaves more disorder than a real glass has, and the composition may really crystallise or unmix.", "cell": "Number 5 of 5. One cell's values scatter about the glass's.", "atoms_in_the_cell": {"Ga": 16, "Se": 84}, "structure": {"method": "A learned potential's quench, last relaxed in r²SCAN+rVV10 by our DFT code.", "cubic_cell_side_angstrom": 14.308, "positions_angstrom": {"Ga": [[11.79, 3.7, 2.27], [9.16, 5.19, 6.59], [7.81, 3.41, 11.05], [10.25, 2.21, 8.23], [9.22, 2.39, 4.48], [7.39, 0.43, 9.28], [12.81, 3.92, 13.35], [9.32, 8.57, 5.7], [8.69, 5.76, 2.99], [12.63, 12.65, 2.52], [11.37, 6.99, 0.43], [10.29, 1.79, 11.5], [12.04, 9.9, 4.18], [13.72, 7.14, 11.97], [11.86, 0.69, 0.4], [12.78, 9.75, 0.22]], "Se": [[12.45, 1.62, 12.56], [8.35, 4.88, 14.07], [4.5, 2.59, 13.01], [8.12, 9.81, 7.44], [12.91, 13.32, 4.82], [3.0, 6.17, 1.24], [11.1, 6.04, 2.65], [12.36, 11.39, 6.05], [0.85, 13.43, 8.54], [3.35, 11.67, 10.46], [7.74, 6.81, 1.0], [10.26, 2.08, 1.45], [12.63, 9.81, 10.01], [7.09, 5.47, 12.18], [4.85, 5.36, 2.39], [8.41, 8.89, 11.36], [2.68, 3.96, 12.43], [7.88, 6.66, 5.09], [1.14, 8.33, 10.84], [1.48, 14.26, 5.51], [2.53, 12.48, 0.14], [9.29, 14.3, 4.17], [5.51, 9.62, 13.43], [9.81, 0.21, 9.63], [11.64, 7.92, 10.92], [13.82, 0.08, 1.51], [3.83, 0.67, 11.85], [9.15, 13.45, 6.32], [11.35, 7.91, 6.97], [7.74, 3.59, 3.05], [3.66, 5.67, 11.09], [2.19, 7.15, 5.7], [13.66, 10.43, 2.45], [8.71, 6.41, 8.67], [2.92, 7.6, 12.19], [2.29, 8.11, 2.39], [1.67, 12.0, 4.83], [10.6, 13.08, 13.9], [6.06, 8.83, 7.43], [5.54, 9.42, 3.52], [2.46, 6.45, 7.93], [6.94, 13.98, 7.0], [3.7, 0.07, 6.49], [7.09, 11.09, 0.01], [9.8, 9.53, 3.6], [13.55, 13.85, 10.23], [3.86, 9.74, 1.88], [10.16, 3.79, 10.1], [8.38, 1.96, 12.87], [10.72, 10.97, 9.29], [2.25, 3.06, 3.72], [2.94, 1.87, 1.86], [6.43, 6.6, 8.52], [10.48, 9.16, 0.1], [13.85, 4.84, 11.45], [13.77, 7.49, 0.08], [1.56, 11.26, 8.98], [11.6, 3.02, 4.67], [6.15, 9.37, 11.13], [1.56, 10.8, 13.08], [6.38, 13.34, 14.04], [3.54, 11.17, 6.01], [2.87, 2.96, 8.84], [12.98, 7.81, 5.21], [4.04, 2.33, 6.88], [6.26, 2.49, 9.57], [6.52, 12.81, 10.55], [11.48, 5.04, 6.0], [5.44, 11.46, 4.63], [3.98, 14.17, 2.6], [12.46, 1.78, 7.37], [9.49, 10.98, 11.27], [0.66, 8.93, 5.94], [13.58, 11.39, 12.99], [1.24, 4.42, 8.09], [10.32, 12.23, 1.72], [6.23, 14.26, 1.87], [5.06, 12.23, 8.85], [1.98, 0.07, 13.2], [4.07, 4.41, 4.42], [13.86, 3.9, 1.15], [13.49, 1.78, 9.46], [10.73, 5.33, 13.07], [8.4, 2.89, 6.74]]}}, "density": {"method": "The volume that VASP's r²SCAN+rVV10 gave after the learned potential's quench.", "known_error": "It was about 4% under the measured density in 32 chalcogenide glasses and films.", "g_per_cm3": 4.39}, "thermal_conductivity": {"method": "Calculated by the harmonic theory of Allen and Feldman, in r²SCAN+rVV10 without spin, by our plane-wave PAW DFT code. That relaxed the cell's atoms again at its volume, to 0.003 eV/Å, and found its force constants by perturbation theory, at 420 eV and Γ. They were interpolated to 4×4×4 wavevectors. The long-ranged forces of the Born charges are left out in this cell, where the filled and empty levels at that k-point, which may be a defect's, lie within 0.5 eV, and the levels there are smeared by 0.05 eV. A mode's diffusivity sums its couplings to the others by the heat flux, and we gave that sum's delta function a Gaussian's standard deviation of 0.37 meV, which is four spacings of the lower half of the modes. The modes have Bose–Einstein statistics, and the structure is frozen at every temperature. Anharmonicity, the long free paths of sound waves, any electrons' heat and a film's interfaces are left out.", "known_error": "It usually reads low, and it failed its check on changes. For about 35 chalcogenide glasses and films at room temperature, it gave a median of about 0.75 of the measured value, and 0.6 to 1.15 for eight in ten. Most bulk selenides read about 0.7, as did Ge₂Sb₂Te₅, the best-measured film, while one laboratory's films and two Te-rich glasses mostly read high. It followed the changes among bulk Ge–Ga–Se glasses, but among like tellurides it did worse than assuming none. Other temperatures are unchecked, and many such glasses soften or crystallise below 600 K.", "at_300_k_w_per_m_k": 0.146, "along_x_y_and_z_at_300_k_w_per_m_k": [0.112, 0.177, 0.15], "by_temperature_w_per_m_k": {"100 K": 0.132, "150 K": 0.14, "200 K": 0.143, "250 K": 0.145, "300 K": 0.146, "400 K": 0.147, "500 K": 0.148, "600 K": 0.148}}, "notes_on_the_results": {"remarks": ["One melt gave no relaxation. The relaxation stalled."]}, "run_times": ["r²SCAN+rVV10 relaxation, perturbation theory and Allen–Feldman sums in our DFT code (100 atoms): 3,261 s on 16 vCPUs (AMD EPYC)."]}